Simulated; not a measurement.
{"formula": "SrHgCl6", "space_group": "P-1", "property": "electric field gradients and quadrupole couplings", "method": {"name": "r²SCAN+rVV10", "program": "dft", "known_error": "These runs use's own PAW data, which differ from the ground state's."}, "notes": ["The gradients are for atoms at rest. Vzz is the tensor's principal value of largest size. A coupling is the size of eQVzz/h, for the isotope's tabulated quadrupole moment Q (Stone, IAEA, INDC(NDS)-0833, 2021). A site's number counts its element's sites in the structure's order.", "Spin–orbit coupling is left out, which can move the gradients at and beside Hg. In our tests it moved some heavy elements' by next to nothing, and Bi's in Bi₂Se₃ by over half.", "We haven't compared a gradient at Hg with measurement, so the known error doesn't cover it.", "The remaining notes are on the crystal's structure and ground state.", "The gap of a halide in r²SCAN+rVV10 is typically 25 to 35% too narrow, by our tests."], "caution": "Some of these results are doubtful; see the notes after them.", "values": {"sites": {"Sr": {"Vzz_1e21_V_per_m2": 10.6, "asymmetry": 0.18, "isotope": "87Sr", "quadrupole_coupling_size_MHz": 78.4, "highest_NQR_line_MHz": 13.0}, "Hg": {"Vzz_1e21_V_per_m2": -47.1, "asymmetry": 0.37, "Vzz_axis": "towards a neighbouring Cl", "isotope": "201Hg", "quadrupole_coupling_size_MHz": 440, "highest_NQR_line_MHz": 225}, "Cl1": {"Vzz_1e21_V_per_m2": 47.0, "asymmetry": 0.15, "isotope": "35Cl", "quadrupole_coupling_size_MHz": 92.9, "highest_NQR_line_MHz": 46.6}, "Cl2": {"Vzz_1e21_V_per_m2": 18.3, "asymmetry": 0.44, "isotope": "35Cl", "quadrupole_coupling_size_MHz": 36.1, "highest_NQR_line_MHz": 18.6}, "Cl3": {"Vzz_1e21_V_per_m2": 4.26, "asymmetry": 0.83, "isotope": "35Cl", "quadrupole_coupling_size_MHz": 8.42, "highest_NQR_line_MHz": 4.67}}}, "structure": {"cell": {"a": 4.214, "b": 6.032, "c": 9.403, "alpha": 70.83, "beta": 90.84, "gamma": 87.58}, "sites": [["Sr", "1a", 0, 0, 0], ["Hg", "1f", 0.5, 0, 0.5], ["Cl", "2i", 0.0507, 0.5562, 0.8817], ["Cl", "2i", 0.1472, 0.6925, 0.5803], ["Cl", "2i", 0.508, 0.9085, 0.2128]], "relaxed_in": "r²SCAN+rVV10", "starting_structure": "a calculated one from the Alexandria database"}, "ground_state": {"method": "r²SCAN+rVV10", "program": "dft", "energy_above_hull_meV_per_atom": 94, "magnetic_order": "none"}, "notes_on_the_results": {"notes": ["Where the asymmetry is near 1, Vzz's sign and axis say little.", "The remaining notes are on the crystal's structure and ground state.", "Started from a learned potential's guess instead, DFT relaxes the crystal into another form, with space group P2/m and 29.27 Å³ per atom, which is 22 meV per atom lower, and which the energy above the hull doesn't count."]}, "run_times": {"this_property": ["r²SCAN+rVV10 single point with electric field gradients (8 atoms, 168 k-points): 14 s on 4 vCPUs (Intel Xeon)."]}}